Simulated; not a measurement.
{"formula": "CmAuAl4Ge2", "space_group": "R-3m", "property": "Bader charges", "method": {"name": "r²SCAN, with Bader's analysis of the density", "program": "our DFT code", "known_error": "In our tests on over 100 crystals, our DFT code's and VASP's mean charges of an element differed by 0.01 e in the median, and by about 0.3 e at most, in perchlorates, where our DFT code's match a calculation with all the electrons."}, "notes": ["Sites are numbered by element in the order of the structure's list, and are given only where an element's atoms differ by 0.05 e or more.", "A Bader charge is not an oxidation state: in a salt it's usually smaller, and in an alloy it also counts how the atoms share the space.", "Our own script averages the atoms' charges, and gives any maximum of the density on a bond between two like atoms of a non-metal or metalloid to those atoms.", "Electrons between the atoms, as in an electride, count as an atom's unless the density has a maximum there.", "The values leave out spin–orbit coupling.", "The remaining notes are on the crystal's structure and ground state.", "Nearly all the compounds of Cm from which the hull is built are copies of like elements' compounds, so a missing competing phase is likelier than usual.", "r²SCAN can choose the wrong magnetic order in a metal."], "caution": "The crystal's structure or ground state is in some doubt; see the notes after the results.", "structure": {"cell": {"a": 4.22, "c": 31.225}, "sites": [["Cm", "3a", 0, 0, 0], ["Au", "3b", 0, 0, 0.5], ["Al", "6c", 0, 0, 0.1921], ["Al", "6c", 0, 0, 0.4175], ["Ge", "6c", 0, 0, 0.2766]], "relaxed_in": "r²SCAN", "starting_structure": "a calculated one, made by putting other elements into a structure from the Materials Project or the Crystallography Open Database, with its cell estimated from like compounds, by learned potentials and a fit to DFT's volumes"}, "values": {"mean_charges_e": {"Cm": 1.41, "Au": -4.1, "Al": 1.83, "Ge": -2.32}, "charges_of_unlike_sites_e": {"Al1": 1.9, "Al2": 1.76}, "mean_basin_volumes_Å3": {"Cm": 21.8, "Au": 39.4, "Al": 8.3, "Ge": 33.1}}, "ground_state": {"method": "r²SCAN", "program": "our DFT code", "energy_above_hull_meV_per_atom": 0, "magnetic_order": "ferromagnetic", "kind_of_order_is_decided_in_this_method": false}, "notes_on_the_results": {"notes": ["The remaining notes are on the crystal's structure and ground state.", "The magnetic order is undecided, since the lowest states are too close to rank with confidence."]}, "run_times": {"this_property": ["Our DFT code, r²SCAN single point with Bader charges (8 atoms, 722 k-points, spin-polarised): 15 s on 16 vCPUs (AMD EPYC)."]}}